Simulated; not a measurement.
{"what": "The passage of one Nb atom through monolayer 1H-WSe₂ with two neighbouring empty Se columns.", "series": ["Metals through monolayer 1H-WSe₂ with two neighbouring empty Se columns (the metal changes)", "Nb through openings in monolayer 1H-WSe₂ (the opening changes)"], "method": "Plane-wave PAW DFT in our DFT code, with a smooth cutoff about 450 eV, Gaussian smearing of 0.01 eV, a dipole correction and a search for lower electronic states at each minimum and top. Structures, and every value that names no other method, are from r²SCAN+rVV10 on Γ alone, at its own lattice constant. The values of HSE06+rVV10, rev-vdW-DF2, RPBE are single points at those structures, and not their own minima or saddles. HSE06's rVV10 has our DFT code's own fitted damping. RPBE has no dispersion. Each value under energies includes the change that r²SCAN+rVV10 gave on a Γ-centred 3×3 k-mesh. The periodic cell is neutral, with one guest, and the sheet free-standing, with no substrate, metal film or field. Energies are static, with no zero-point or thermal terms, and with collinear spin and no spin–orbit coupling.", "search": "The learned potential PET-MAD-S 1.6 proposed the structures: it dropped the atom on up to ten spots of each face (or of one, where they're alike) and put it at 16 random places in the sheet, all within 3.1 Å of the defect's middle, and relaxed 14 ways through, of which 3 had their minima relaxed in DFT. The minima and tops given here were then relaxed in r²SCAN+rVV10, with every atom free and the cell fixed, the tops by a climbing elastic band. The atom was also dropped into the widest channel in r²SCAN+rVV10 itself. The path is the lowest over all those hops, which may be joined through copies by symmetry. Hops that looked far lower than the highest weren't climbed. No path was tried on which the atom stays behind in place of one of the sheet's, so a lower route may exist.", "lab_check": "The barriers are unchecked, as we found no measured one for a metal's passage through a known opening. Against related measurements, mostly on supported sheets or bulk crystals, r²SCAN+rVV10 missed two of our marks. Taking a top under the free atom's energy plus 0.3 eV as passable, it gave 4 of 5 reported outcomes (3 of them inferred with DFT's help), but not the only one that was blocked, Au at bilayer silica. For K on graphene it gave a binding 46% (0.46 eV) stronger, and a height just over 7% lower, than those on graphite, against marks of 25% and 7%. It met our marks on 6 bond lengths in graphene's holes (1.2% off on average; 4 are EXAFS fits of N-doped carbon powders) and on adatoms' sites and magnetism (5 of 6 right, but not Co's site).", "known_errors": "The search can miss a lower path or minimum. A second one, with other random starts and twice the effort, moved 5 of 58 random cases' barriers by over 0.1 eV: one down by 0.4 eV (53%), and four up by 8 to 14%. Another learned potential led DFT to a barrier over 0.1 eV lower in 2 of 27 (by 4 to 5%), and to such a deeper minimum in 1 of 28 (by 7% of its binding). Cells about twice as large moved 10 barriers by 0.05 eV on average (1.5% of their mean, but 45% of the smallest), and their binding energies by up to 7%, though the cases that depend most on the k-mesh weren't among them. In 4 cases VASP, on the same structures, differed by up to 0.02 eV in the barrier (at most 8%) and up to 0.13 eV in the binding energy (29% of that one).", "definitions": "A minimum counts if the guest has pulled none of the sheet's atoms from its place and lies within 3.9 Å of the defect's axis, or else only where no other was found. A landing is the lowest such one that an atom dropped from that side relaxed into, which can lie within the sheet, or at which the proposed paths stopped at over 2.2 Å from the middle on that side, if the way from there has the same top. A barrier is the path's top over that landing, so it leaves out the energy to get away again afterwards. The binding energy is the free atom's and the empty sheet's, less that of the deepest minimum that counts, which needn't lie on the path. A height is over the sheet's middle plane, as that lies about the atom. The solid metal is bcc Nb.", "empty_sheet": {"cell": "W27Se50", "unstrained_lattice_constant_A": 3.299, "faces_are_alike": true, "widest_straight_channel_radius_to_the_nuclei_A": 1.65, "cell_moment_muB": {"r²SCAN+rVV10": 0.0, "HSE06+rVV10": 0.0, "rev-vdW-DF2": 0.0, "RPBE": 0.0}, "highest_filled_and_lowest_empty_level_from_the_upper_vacuum_eV": {"r²SCAN+rVV10": [-5.37, -4.51], "HSE06+rVV10": [-5.61, -4.37]}, "about": "This is the lowest form that was found from starts near the plain cut. One whose atoms have hopped to other sites could be lower.", "largest_move_as_the_opening_relaxed_A": 0.38}, "free_atom_moment_muB": {"r²SCAN+rVV10": 5.0, "HSE06+rVV10": 5.0, "rev-vdW-DF2": 5.0, "RPBE": 5.0}, "outcome": "In r²SCAN+rVV10 the opening holds the atom 4.4 eV more tightly than the perfect sheet does, so getting away costs more than passing.", "energies": {"barrier_from_above_eV": {"r²SCAN+rVV10": 1.34, "HSE06+rVV10": 1.35, "rev-vdW-DF2": 1.27, "RPBE": 1.41}, "binding_energy_eV": {"r²SCAN+rVV10": 6.13, "HSE06+rVV10": 6.41, "rev-vdW-DF2": 6.46, "RPBE": 5.36}, "top_over_the_free_atom_eV": {"r²SCAN+rVV10": -4.79, "HSE06+rVV10": -5.07, "rev-vdW-DF2": -5.19, "RPBE": -3.95}, "deepest_minimum_over_the_solid_metal_eV": {"r²SCAN+rVV10": 0.63}, "top_over_the_solid_metal_eV": {"r²SCAN+rVV10": 1.97}, "deepest_minimum_over_an_adatom_on_the_perfect_sheet_eV": {"r²SCAN+rVV10": -4.43, "HSE06+rVV10": -4.65, "rev-vdW-DF2": -4.48, "RPBE": -4.13}, "top_over_an_adatom_on_the_perfect_sheet_eV": {"r²SCAN+rVV10": -3.09, "HSE06+rVV10": -3.3, "rev-vdW-DF2": -3.21, "RPBE": -2.72}}, "agreement": {"barrier_from_above": "The 4 functionals span 0.14 eV (10% of r²SCAN+rVV10's value), and agree on the sign.", "binding_energy": "The 4 functionals span 1.10 eV (18% of r²SCAN+rVV10's value), and agree on the sign.", "top_over_the_free_atom": "The 4 functionals span 1.24 eV (26% of r²SCAN+rVV10's value), and agree on the sign."}, "rates": {"about": "log₁₀ of the passages a second of an atom at the upper landing, by Arrhenius's law with an assumed, and not calculated, attempt frequency of 10¹³ per second. It leaves out getting away on the far side, and the atom's leaving by easier ways.", "at_100_C": {"r²SCAN+rVV10": -5.1, "HSE06+rVV10": -5.2, "rev-vdW-DF2": -4.2, "RPBE": -6.0, "spread_in_decades": 1.9}, "at_400_C": {"r²SCAN+rVV10": 3.0, "HSE06+rVV10": 2.9, "rev-vdW-DF2": 3.5, "RPBE": 2.4, "spread_in_decades": 1.0}}, "landing_from_above": {"height_A": 1.67, "nearest_neighbours_A": {"W": [2.58, 2.59, 2.59], "Se": [2.71, 3.0, 3.03]}, "guest_hirshfeld_moment_muB": 0.02, "guest_bader_charge_e": 0.78, "sheet_bonds_opened": ["W–W from 2.80 to 3.31 Å"], "largest_move_of_a_sheet_atom_A": 0.48, "cell_moment_muB": {"r²SCAN+rVV10": 1.0, "HSE06+rVV10": 1.0, "rev-vdW-DF2": 1.0, "RPBE": 1.0}, "highest_filled_and_lowest_empty_level_from_the_upper_vacuum_eV": {"r²SCAN+rVV10": [-4.78, -4.28], "HSE06+rVV10": [-5.03, -4.14]}}, "top_of_the_path": {"height_A": 0.87, "nearest_neighbours_A": {"W": [2.51, 2.58, 2.61, 3.35], "Se": [2.74, 2.92]}, "guest_hirshfeld_moment_muB": 0.27, "guest_bader_charge_e": 0.82, "sheet_bonds_opened": ["W–W from 2.80 to 4.40 Å"], "sheet_bonds_made": ["Se–W from 4.11 to 2.68 Å"], "largest_move_of_a_sheet_atom_A": 1.43, "cell_moment_muB": {"r²SCAN+rVV10": 1.0, "HSE06+rVV10": 1.0, "rev-vdW-DF2": 1.0, "RPBE": 1.0}, "highest_filled_and_lowest_empty_level_from_the_upper_vacuum_eV": {"r²SCAN+rVV10": [-5.09, -4.6], "HSE06+rVV10": [-5.35, -4.47]}, "energy_of_bending_the_sheet_alone_eV": 2.86}, "path": {"about": "From above to below, in r²SCAN+rVV10, without the finer mesh. Energies count from the landing from above, and the images' include the smearing's entropy.", "steps": [{"minimum_eV": 0.0, "height_A": 1.67, "nearest_neighbours_A": {"W": [2.58, 2.59, 2.59], "Se": [2.71, 3.0, 3.03]}}, {"hop": "climbed", "top_eV": 1.3, "images_height_A": [1.67, 1.42, 1.31, 0.87, 0.51], "images_eV": [0.0, 0.46, 0.97, 1.3, 1.12], "images_cell_moment_muB": [1.0, 1.0, 1.0, 1.0, 1.0]}, {"minimum_eV": 1.12, "height_A": 0.51, "nearest_neighbours_A": {"W": [2.48, 2.49, 2.61, 3.14], "Se": [2.77, 2.78]}}, {"hop": "climbed", "top_eV": 1.3, "images_height_A": [0.51, 0.14, -0.41, -0.87, -1.35, -1.67], "images_eV": [1.12, 1.21, 1.15, 1.3, 0.9, 0.0], "images_cell_moment_muB": [1.0, 1.0, 1.0, 1.0, 1.0, 1.0], "its_dips_relaxed": [{"minimum_eV": 1.12, "height_A": -0.51, "nearest_neighbours_A": {"W": [2.48, 2.49, 2.61, 3.14], "Se": [2.77, 2.78]}}]}, {"minimum_eV": 0.0, "height_A": -1.67, "nearest_neighbours_A": {"W": [2.58, 2.59, 2.59], "Se": [2.71, 3.0, 3.03]}}], "crosses_this_far_from_the_axis_A": 1.2, "higher_paths_tops_eV": [1.32, 1.36]}, "structures": {"about": "Cartesian positions in Å, from r²SCAN+rVV10, of the guest and of 24 of the sheet's atoms about its way.", "cell": [[14.846, 8.572, 0.0], [-14.846, 8.572, 0.0], [0.0, 0.0, 17.0]], "empty": ["W 4.07 -3.30 0.00", "W 2.13 -0.62 0.00", "Se 3.93 -1.40 1.64", "Se 3.93 -1.40 -1.64", "Se -3.95 1.44 1.66", "Se -3.95 1.44 -1.66", "W -0.66 -0.38 0.00", "W -2.23 2.23 0.00", "Se -2.43 4.16 1.64", "W 0.53 2.15 0.00", "Se 2.18 1.26 1.67", "Se 2.18 1.26 -1.67", "Se 0.76 4.10 1.64", "Se 0.76 4.10 -1.64", "W 3.99 2.30 0.00", "W -2.34 -3.18 0.00", "Se -0.73 -4.14 1.66", "Se -0.73 -4.14 -1.66", "W 0.82 -3.04 0.00", "Se 2.39 -4.18 1.64", "Se 2.39 -4.18 -1.64", "W -3.93 -0.43 0.00", "Se -2.17 -1.25 1.72", "Se -2.17 -1.25 -1.72"], "landing_from_above": ["Nb 0.44 -1.30 1.66", "W 4.13 -3.35 -0.03", "W 2.30 -0.71 -0.03", "Se 4.02 -1.45 1.64", "Se 4.05 -1.48 -1.72", "Se -4.03 1.47 1.64", "Se -4.02 1.47 -1.69", "W -0.93 0.01 -0.11", "W -2.32 2.31 -0.02", "Se -2.45 4.20 1.66", "W 0.53 2.22 0.01", "Se 2.11 1.19 1.71", "Se 2.19 1.26 -1.64", "Se 0.75 4.14 1.67", "Se 0.75 4.14 -1.64", "W 3.97 2.27 0.02", "W -2.35 -3.17 0.02", "Se -0.72 -4.10 1.72", "Se -0.72 -4.14 -1.64", "W 0.97 -3.22 0.00", "Se 2.50 -4.28 1.66", "Se 2.52 -4.27 -1.72", "W -4.03 -0.42 -0.04", "Se -2.28 -1.18 1.69", "Se -2.30 -1.28 -1.74"], "top_of_the_path": ["Nb 0.07 -1.10 0.97", "W 4.18 -3.38 -0.03", "W 2.47 -0.81 -0.04", "Se 4.12 -1.48 1.66", "Se 4.12 -1.53 -1.78", "Se -3.85 1.46 1.64", "Se -3.98 1.41 -1.62", "W -1.70 0.55 0.33", "W -2.44 2.81 -0.09", "Se -2.49 4.47 1.70", "W 0.39 2.28 0.00", "Se 1.92 1.04 1.66", "Se 2.14 1.19 -1.60", "Se 0.70 4.13 1.64", "Se 0.73 4.12 -1.69", "W 3.94 2.22 -0.01", "W -2.33 -3.28 0.12", "Se -0.63 -4.20 1.73", "Se -0.67 -4.14 -1.59", "W 1.08 -3.28 0.05", "Se 2.60 -4.32 1.70", "Se 2.54 -4.30 -1.71", "W -4.17 -0.59 0.06", "Se -2.47 -1.43 1.93", "Se -2.17 -1.22 -1.42"]}, "run_times": ["relaxation with r²SCAN+rVV10 in our DFT code (3 atoms): 8 s on 8 vCPUs (AMD EPYC).", "starting structures, relaxed by the learned potential PET-MAD-S 1.6 (77 atoms): 65 s on 4 vCPUs (AMD EPYC).", "r²SCAN+rVV10 relaxations in our DFT code, with searches for lower electronic states, 26 runs (77 to 78 atoms): 145 to 937 s each on 16 vCPUs (AMD EPYC, AMD EPYC 9755, Intel Xeon).", "a search for resting places and paths, by the learned potential PET-MAD-S 1.6 (78 atoms): 732 s on 8 vCPUs (AMD EPYC).", "r²SCAN+rVV10 climbing elastic band in our DFT code, with a search for lower electronic states at its top, 6 runs (78 atoms): 1,771 to 3,850 s each on 16 vCPUs (AMD EPYC, Intel Xeon).", "single points in our DFT code, with searches for lower electronic states, by r²SCAN+rVV10, rev-vdW-DF2, RPBE, 4 runs (1 to 78 atoms): 61 to 1,512 s each on 16 vCPUs (AMD EPYC, AMD EPYC 9755).", "HSE06+rVV10 single point in our DFT code, started from r²SCAN+rVV10's, with searches for lower electronic states, 2 runs (78 atoms): 43 to 50 s each on one H100.", "single points in our DFT code, with searches for lower electronic states, by r²SCAN+rVV10 (77 atoms): 1,186 s on 16 vCPUs (Intel Xeon).", "HSE06+rVV10 single point in our DFT code, started from r²SCAN+rVV10's, with searches for lower electronic states, 2 runs (1 to 77 atoms): 25 to 48 s each on one H200.", "r²SCAN+rVV10 relaxation of the solid metal in our DFT code (1 atoms): 9 s on 8 vCPUs (AMD EPYC)."]}